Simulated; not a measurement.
{"formula": "TaCrPt2", "space_group": "P4/mmm", "property": "relaxed structure and formation energy", "method": {"name": "r²SCAN", "program": "dft", "known_error": "On magnetic metals in our tests, it missed measured formation enthalpies by 0.08 eV per atom and volumes by 2% on average. Its competing phases and elements may have used any of our builds. Put on one zero, their energies agreed within 0.13 meV per atom in nine of ten, but about one magnetic run in fifty ended in another state."}, "notes": ["A learned potential took the relaxation's first steps, and DFT finished it. No distortion of lower symmetry was looked for, except any that an order of spins or orbitals brings, so the crystal may be unstable against one.", "The values with spin–orbit coupling rest on a further run, with no atom moved and the spins started along c. All the others leave it out.", "The hull is built from a list of measured and predicted phases of these elements, in the same method. Most of those were relaxed by a learned potential and then loosely by DFT, which in a few left the potential's cell as it was.", "In our tests the cohesive energies of 22 transition metals missed by 0.4 eV per atom on average, and a compound carries its elements' errors in proportion.", "The states at the Fermi level are averaged over about 0.1 eV.", "The formation energy is relative to bcc Ta, antiferromagnetic bcc Cr and fcc Pt.", "Our list of phases has no other structure of this formula, so none was compared.", "r²SCAN puts the magnetic metals Cr, Fe and Co too low in energy beside many of their compounds, so one that has been made can seem unstable, most of all where that element is among its competing phases. In our tests, the formation energies of CoSb, Co₂P, Zr₂Co, HfCo₂, FeGe, FeSi and Cr₃Si lay about 0.1 to 0.2 eV per atom above measured ones, but those of Pt's alloys with Cr or Fe (CrPt₃, FePt, FePt₃ and Fe₃Pt) lay about as far below.", "r²SCAN can give a metal moments that are too large, or that the real one lacks, and can choose the wrong order."], "values": {"formation_energy_eV_per_atom": -0.523, "energy_above_hull_meV_per_atom": 89, "cohesive_energy_eV_per_atom": 6.22, "band_gap_eV": 0.0, "states_at_fermi_level_per_eV_per_atom": 0.92, "unenhanced_sommerfeld_coefficient_mJ_per_K2_per_mol_of_atoms": 2.16, "density_g_per_cm3": 17.09, "volume_Å3_per_atom": 15.14, "magnetic_order": "ferromagnetic", "kind_of_order_is_decided_in_this_method": true, "net_moment_μB_per_formula_unit": 2.3, "formation_energy_with_spin_orbit_eV_per_atom": -0.522, "band_gap_with_spin_orbit_eV": 0.0, "states_at_fermi_level_with_spin_orbit_per_eV_per_atom": 0.84, "dimensions_of_bonding": 3, "is_polar": false, "nearest_neighbours_Å": {"Pt–Pt": 2.77, "Ta–Cr": 2.77}, "neighbours": {"Ta": "4 Cr at 2.77 Å and 8 Pt at 2.78 Å [cuboctahedron]", "Cr": "4 Ta at 2.77 Å and 8 Pt at 2.78 Å [cuboctahedron]", "Pt": "4 Pt at 2.77 Å, 4 Ta at 2.78 Å and 4 Cr at 2.78 Å [cuboctahedron]"}, "shortest_distances_of_other_pairs_Å": {"Ta–Ta": 3.91, "Cr–Cr": 3.91}, "lowest_mixture_of_other_formulas": [{"formula": "TaPt2", "space_group": "Cmcm", "share_of_atoms": 0.75, "formation_energy_eV_per_atom": -0.817, "structure_is_from": "the Materials Project"}, {"formula": "Cr", "share_of_atoms": 0.25}], "energy_above_that_mixture_meV_per_atom": 89}, "structure": {"cell": {"a": 3.912, "c": 3.957}, "sites": [["Ta", "1a", 0, 0, 0], ["Cr", "1c", 0.5, 0.5, 0], ["Pt", "2e", 0, 0.5, 0.5]], "relaxed_in": "r²SCAN", "before_relaxation": {"source": "a calculated one from the Alexandria database", "space_group": "P4/mmm", "cell": {"a": 3.891, "c": 4.017}, "sites": [["Ta", "1a", 0, 0, 0], ["Cr", "1c", 0.5, 0.5, 0], ["Pt", "2e", 0, 0.5, 0.5]]}}, "run_times": {"relaxation_and_ground_state": ["The learned potential PET-OMat, first guess at the structure, which DFT may not use (4 atoms): 9 s on 4 vCPUs (AMD EPYC).", "r²SCAN single point, 2 runs (4 atoms, spin-polarised): 7 s (150 k-points) and 13 s (500 k-points, light settings) on 4 vCPUs (AMD EPYC).", "r²SCAN relaxation (4 atoms, 588 k-points, spin-polarised, 7 steps): 17 s on 4 vCPUs (AMD EPYC).", "r²SCAN relaxation, 5 runs (spin-polarised): from 11 s (8 atoms, 300 k-points, 6 steps) to 25 s (16 atoms, 196 k-points, 5 steps) on 16 vCPUs (AMD EPYC), summing to 95 s.", "r²SCAN single point, 13 runs: from 6 s (4 atoms, 500 k-points, light settings) to 31 s (8 atoms, 784 k-points, spin-polarised) on 4 vCPUs (AMD EPYC), summing to 3.0 min.", "r²SCAN single point (16 atoms, 392 k-points, spin-polarised): 24 s on 16 vCPUs (AMD EPYC).", "r²SCAN single point with band energies (4 atoms, 3,528 k-points, bands at 307 k-points, spin-polarised): 13 s on 16 vCPUs (Intel Xeon).", "r²SCAN single point with density of states (4 atoms, 2,662 k-points, spin-polarised): 10 s on 16 vCPUs (AMD EPYC).", "r²SCAN+SOC single point with density of states (4 atoms, 2,662 k-points): 30 s on 16 vCPUs (AMD EPYC).", "Together these used 61 vCPU-minutes."]}}